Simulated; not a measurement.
{"material": "amorphous Hf oxynitride with 48% N", "nominal_atomic_percent": {"Hf": 38.27, "N": 29.63, "O": 32.1}, "how_its_cells_were_made": "The learned potential PET-MAD-S 1.6 cooled 6 melts of about 102 atoms (starting temperature 4400 to 4500 K) at 97 to 300 K/ps, with its pressure corrected to DFT's, to 45% of their starting temperature, and then to 300 K in a few ps. VASP, in r²SCAN+rVV10 without spin, then relaxed each glass's atoms and volume at 0 K. Springs kept the hot anions from pairing. So fast a quench leaves more disorder than a real glass has, and the composition may really crystallise or unmix.", "cell": "Number 6 of 6. One cell's values scatter about the glass's.", "atoms_in_the_cell": {"Hf": 39, "N": 30, "O": 33}, "structure": {"method": "A learned potential's quench, last relaxed in r²SCAN+rVV10 by our DFT code.", "cubic_cell_side_angstrom": 10.935, "positions_angstrom": {"Hf": [[8.95, 9.21, 2.04], [5.93, 4.01, 2.54], [3.09, 0.05, 10.17], [9.03, 0.8, 10.56], [5.62, 7.85, 4.92], [0.31, 10.24, 7.51], [7.33, 0.61, 3.45], [3.19, 2.22, 3.65], [8.27, 9.95, 6.13], [0.36, 10.41, 4.16], [5.47, 5.89, 10.38], [2.84, 3.73, 0.78], [10.31, 5.24, 7.18], [0.76, 2.23, 9.5], [1.96, 7.56, 5.66], [5.45, 1.0, 1.21], [7.36, 4.78, 5.66], [3.66, 9.97, 3.6], [10.1, 2.16, 5.26], [0.78, 1.11, 1.72], [0.25, 5.78, 0.03], [3.51, 10.47, 7.0], [5.73, 8.84, 1.19], [5.53, 1.77, 5.71], [8.27, 2.36, 7.83], [2.12, 2.33, 6.67], [2.8, 4.93, 8.66], [5.99, 10.51, 8.89], [9.59, 7.4, 5.03], [8.29, 6.1, 2.09], [0.06, 9.25, 10.66], [3.95, 4.81, 5.61], [8.27, 4.67, 10.24], [1.12, 4.89, 3.73], [3.35, 6.74, 2.21], [5.21, 2.72, 8.71], [8.21, 8.19, 9.45], [2.79, 8.05, 8.94], [9.14, 3.15, 2.44]], "N": [[4.18, 9.18, 5.52], [5.06, 1.07, 10.17], [9.53, 7.48, 3.03], [4.19, 4.13, 10.06], [5.16, 0.86, 7.5], [9.42, 3.57, 6.6], [4.93, 3.36, 4.38], [2.04, 1.66, 0.13], [2.12, 3.58, 4.97], [2.08, 0.88, 8.32], [2.04, 9.22, 10.44], [5.65, 5.97, 5.6], [3.79, 3.55, 7.32], [2.17, 0.43, 3.2], [4.8, 8.22, 3.03], [10.28, 9.24, 5.8], [6.77, 4.99, 0.88], [9.89, 1.96, 1.01], [1.61, 5.76, 1.65], [4.12, 9.65, 8.77], [7.61, 4.82, 3.54], [9.56, 4.82, 1.08], [8.68, 6.16, 6.42], [1.88, 8.96, 7.26], [7.01, 10.53, 1.67], [6.62, 3.12, 6.83], [7.33, 6.34, 9.54], [10.85, 10.1, 1.67], [0.38, 6.24, 5.41], [0.68, 0.77, 5.88]], "O": [[4.2, 5.03, 1.97], [6.41, 8.94, 10.18], [8.31, 2.19, 4.23], [6.81, 0.2, 5.35], [4.19, 10.33, 1.23], [7.43, 7.82, 1.45], [10.09, 8.9, 8.66], [5.1, 0.65, 3.5], [10.35, 3.89, 3.88], [10.08, 7.5, 0.08], [7.01, 2.29, 2.04], [7.44, 9.28, 7.82], [8.84, 9.71, 10.84], [7.68, 0.78, 9.1], [1.08, 3.62, 7.87], [2.91, 6.2, 4.19], [8.94, 10.35, 3.77], [7.53, 8.41, 5.04], [1.74, 3.13, 2.44], [10.64, 1.38, 3.47], [3.48, 1.17, 5.54], [10.75, 0.25, 9.62], [4.45, 7.31, 0.53], [9.95, 5.33, 9.19], [9.63, 2.57, 9.38], [2.77, 6.13, 6.87], [4.28, 2.55, 1.81], [1.48, 6.47, 9.36], [1.39, 4.09, 10.31], [7.06, 3.33, 9.39], [4.16, 6.53, 8.93], [1.83, 8.87, 4.03], [9.09, 0.83, 6.7]]}}, "density": {"method": "The volume that VASP's r²SCAN+rVV10 gave after the learned potential's quench.", "known_error": "It was 4% from the measured density (root mean square) in 45 oxide glasses and dense films.", "g_per_cm3": 10.0}, "thermal_conductivity": {"method": "Calculated by the harmonic theory of Allen and Feldman, in r²SCAN+rVV10 without spin, by our plane-wave PAW DFT code. That relaxed the cell's atoms again at its volume, to 0.003 eV/Å, and found its force constants by perturbation theory, at 500 eV and Γ. They were interpolated to 4×4×4 wavevectors, with the long-ranged forces of the Born charges. A mode's diffusivity sums its couplings to the others by the heat flux, and we gave that sum's delta function a Gaussian's standard deviation of 1.1 meV, which is four spacings of the lower half of the modes. The modes have Bose–Einstein statistics, and the structure is frozen at every temperature. Anharmonicity, the long free paths of sound waves, any electrons' heat and a film's interfaces are left out.", "known_error": "It usually reads low, and it failed its check on films. For about 55 bulk oxide glasses at room temperature, it gave a median 0.8 of the measured value, and 0.65 to 1.1 for eight in ten. About a quarter of those were measured as diffusivities, which we multiplied by our own heat capacities. For 19 oxide and nitride films the median was 0.8 too, but that range was 0.5 to 1.6, and it predicted the changes between one laboratory's films no better than assuming none. In–Zn and In–Ga–Zn oxides read 0.45 to 0.75, and no oxide of Hf or Zr could be checked. Other temperatures are nearly unchecked, and the cold values can be much lower still, as Si₃N₄'s was at 100 K.", "at_300_k_w_per_m_k": 0.818, "along_x_y_and_z_at_300_k_w_per_m_k": [0.783, 0.854, 0.816], "by_temperature_w_per_m_k": {"100 K": 0.422, "150 K": 0.565, "200 K": 0.676, "250 K": 0.758, "300 K": 0.818, "400 K": 0.893, "500 K": 0.935, "600 K": 0.96}}, "dielectric_response": {"method": "Perturbation theory in r²SCAN+rVV10 by our DFT code, on a shifted 2×2×2 mesh, with the ions' part from the harmonic modes at Γ. One soft mode can dominate that part in a cell.", "known_error": "These weren't themselves checked against measurements. In 356 oxide cells both constants were a median 2% above those of a method in VASP, whose static constant erred by about 25% against measured oxides. That one was 1.6 to 1.8 times too high for five of nine films with much La or Zr, and only 0.4 to 0.6 of the four highest measured constants, those of Nb₂O₅, SrTa₂O₆, LaLuO₃ and a bismuth borate.", "electronic_dielectric_constant": 5.99, "static_dielectric_constant": 25.4, "mean_born_charges_e": {"Hf": 4.94, "N": -3.38, "O": -2.77}}, "notes_on_the_results": {"remarks": ["1 of the 6 melts showed Bragg peaks at first, and ended amorphous only when cooled again, faster."]}, "run_times": ["r²SCAN+rVV10 relaxation, perturbation theory with a field and Allen–Feldman sums in our DFT code (102 atoms): 924 s on 16 vCPUs (AMD EPYC)."]}